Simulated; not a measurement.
{"formula": "LiSr3In2", "space_group": "P-3m1", "property": "relaxed structure and formation energy", "method": {"name": "r²SCAN", "program": "dft", "known_error": "On alloys and other crystals with few anions or none in our tests, it missed measured formation enthalpies by 0.05 eV per atom and volumes by 1.5% on average. Its competing phases and elements may have used any of our builds. Put on one zero, their energies agreed within 0.13 meV per atom in nine of ten, but about one magnetic run in fifty ended in another state."}, "notes": ["A learned potential took the relaxation's first steps, and DFT finished it. No distortion of lower symmetry was looked for, except any that an order of spins or orbitals brings, so the crystal may be unstable against one.", "The hull is built from a list of measured and predicted phases of these elements, in the same method. Most of those were relaxed by a learned potential and then loosely by DFT, which in a few left the potential's cell as it was.", "The states at the Fermi level are averaged over about 0.1 eV.", "A label such as Sr1 counts that element's sites, in the structure's order.", "The formation energy is relative to bcc Li, fcc Sr (ferromagnetic in r²SCAN, unlike the real metal; the moments lower that metal by about 8 meV per Sr atom) and tetragonal In.", "Our list of phases has no other structure of this formula, so none was compared."], "caution": "Some of these results are doubtful; see the notes after them.", "structure": {"cell": {"a": 5.783, "c": 14.183}, "sites": [["Li", "2d", "1/3", "2/3", 0.169], ["Sr", "2c", 0, 0, 0.2539], ["Sr", "2d", "1/3", "2/3", 0.4215], ["Sr", "2d", "1/3", "2/3", 0.9182], ["In", "1a", 0, 0, 0], ["In", "1b", 0, 0, 0.5], ["In", "2d", "1/3", "2/3", 0.6722]], "relaxed_in": "r²SCAN", "before_relaxation": {"source": "a calculated one from the Alexandria database", "space_group": "P-3m1", "cell": {"a": 5.793, "c": 14.173}, "sites": [["Li", "2d", "1/3", "2/3", 0.169], ["Sr", "2c", 0, 0, 0.2528], ["Sr", "2d", "1/3", "2/3", 0.4205], ["Sr", "2d", "1/3", "2/3", 0.9182], ["In", "1a", 0, 0, 0], ["In", "1b", 0, 0, 0.5], ["In", "2d", "1/3", "2/3", 0.6714]]}}, "values": {"formation_energy_eV_per_atom": -0.401, "energy_above_hull_meV_per_atom": 15, "cohesive_energy_eV_per_atom": 2.36, "band_gap_eV": 0.0, "states_at_fermi_level_per_eV_per_atom": 0.55, "unenhanced_sommerfeld_coefficient_mJ_per_K2_per_mol_of_atoms": 1.3, "density_g_per_cm3": 4.04, "volume_Å3_per_atom": 34.23, "magnetic_order": "ferrimagnetic", "kind_of_order_is_decided_in_this_method": false, "net_moment_μB_per_formula_unit": 0.05, "dimensions_of_bonding": 3, "is_polar": false, "nearest_neighbours_Å": {"Sr–In": 3.49, "Li–Sr": 3.55}, "neighbours": {"Li": "8 Sr (3 at 3.55, 4 at 3.56 and 1 at 3.58 Å)", "Sr1": "5 In (1 at 3.49, 3 at 3.50 and 1 at 3.60 Å), 3 Li at 3.55 Å and 6 Sr (3 at 4.10 and 3 at 4.14 Å)", "Sr2": "7 In (3 at 3.52, 1 at 3.56 and 3 at 3.59 Å), 1 Li at 3.58 Å and 6 Sr (3 at 4.01 and 3 at 4.10 Å)", "Sr3": "4 In (1 at 3.49 and 3 at 3.53 Å), 4 Li at 3.56 Å and 6 Sr (3 at 4.07 and 3 at 4.14 Å)", "In1 and In3": "8 Sr at 3.49 to 3.60 Å", "In2": "8 Sr (2 at 3.49 and 6 at 3.52 Å) [cube]"}, "lowest_mixture_of_other_formulas": [{"formula": "Sr3In2", "space_group": "C2/c", "share_of_atoms": 0.599, "formation_energy_eV_per_atom": -0.484, "structure_is_by_analogy": true}, {"formula": "Li13In3", "space_group": "Fd-3m", "share_of_atoms": 0.205, "formation_energy_eV_per_atom": -0.245, "structure_is_from": "the Materials Project"}, {"formula": "Sr28In11", "space_group": "Imm2", "share_of_atoms": 0.196, "formation_energy_eV_per_atom": -0.388, "structure_is_from": "the Materials Project"}], "energy_above_that_mixture_meV_per_atom": 15}, "notes_on_the_results": {"notes": ["The relaxed crystal is itself among the listed phases, one from Alexandria.", "The magnetic order is undecided, since the lowest states are too close to rank with confidence. DFT often gives a metal weak moments that the real one lacks, so this one's may not be real."]}, "run_times": {"relaxation_and_ground_state": ["The learned potential PET-MAD, first guess at the structure, which DFT may not use (12 atoms): 15 s on 4 vCPUs (AMD EPYC).", "r²SCAN single point, 7 runs (12 atoms): from 13 s (72 k-points, light settings) to 1.8 min (72 k-points, spin-polarised, light settings) on 4 vCPUs (Intel Xeon), summing to 4.3 min.", "r²SCAN single point, 8 runs (spin-polarised): from 14 s to 44 s (both of those: 24 atoms, 36 k-points, light settings) on 16 vCPUs (Intel Xeon), summing to 3.0 min.", "r²SCAN relaxation (12 atoms, 144 k-points, spin-polarised, 4 steps): 60 s on 16 vCPUs (Intel Xeon).", "r²SCAN single point with band energies (12 atoms, 243 k-points, bands at 69 k-points, spin-polarised): 38 s on 16 vCPUs (Intel Xeon).", "Together these used 93 vCPU-minutes."]}}